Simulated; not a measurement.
{"formula": "Mg4Pd2Zn", "space_group": "P4/mmm", "property": "plasma frequency and Fermi velocity", "method": {"name": "r²SCAN", "program": "The DFT code and BoltzTraP2 26.3.1", "known_error": "In our tests on 28 metals, its plasma frequencies missed the measured ones by 13% in the median and were mostly too high, most of all in the magnets Fe and FeSn, at 1.7 and 2.6 times the measured."}, "notes": ["BoltzTraP2 interpolated the bands from 990 irreducible k-points. The sums over the Fermi surface are at 300 K, without spin–orbit coupling. The plasma frequency is Drude's, unscreened. All electrons are taken to have one mean free path λ, which isn't calculated. Correlations that make electrons heavier are left out."], "values": {"plasma_frequency_eV": 6.8, "rms_fermi_velocity_1e5_m_per_s": 10.2, "resistivity_times_mean_free_path_1e-16_ohm_m2": 11.3, "lowest_plasma_frequency_eV": 6.38, "highest_plasma_frequency_eV": 7.01, "resistivity_times_mean_free_path_along_best_axis_1e-16_ohm_m2": 10.5, "resistivity_times_mean_free_path_along_worst_axis_1e-16_ohm_m2": 13.3}, "structure": {"cell": {"a": 4.517, "c": 6.217}, "sites": [["Mg", "4i", 0, 0.5, 0.2412], ["Pd", "1a", 0, 0, 0], ["Pd", "1d", 0.5, 0.5, 0.5], ["Zn", "1b", 0, 0, 0.5]], "relaxed_in": "r²SCAN", "starting_structure": "a calculated one from the Alexandria database"}, "ground_state": {"method": "r²SCAN", "program": "dft", "energy_above_hull_meV_per_atom": 92, "magnetic_order": "none"}, "notes_on_the_results": {"notes": ["The plasma frequency is 7.01 eV in the ab plane and 6.38 along c, with a root mean square of 6.80. On their own k-mesh, these sums have 0.31 states per eV and atom at the Fermi level.", "The resistivity times λ is 10.5 × 10⁻¹⁶ Ω m² in the ab plane and 13.3 along c, with a harmonic mean of 11.3."]}, "run_times": {"this_property": ["r²SCAN single point with band energies, 2 runs (7 atoms, 360 k-points): 16 s (bands at 168 k-points) and 17 s (bands at 72 k-points) on 4 vCPUs (Intel Xeon).", "r²SCAN single point with band energies, 5 runs (7 atoms, 360 k-points): from 5 s (bands at 320 k-points) to 15 s (bands at 990 k-points) on 16 vCPUs, summing to 45 s.", "BoltzTraP2, band interpolation and Boltzmann transport, 4 runs (7 atoms, 6 bands): from 11 s (72 irreducible k-points) to 17 s (990 irreducible k-points) on 4 vCPUs (AMD EPYC), summing to 54 s.", "Together these used 18 vCPU-minutes."]}}